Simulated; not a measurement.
{"material": "amorphous Ge₃₆Sb₁₈Si₁₅Se₃₁", "nominal_atomic_percent": {"Ge": 36.0, "Sb": 18.0, "Se": 31.0, "Si": 15.0}, "how_its_cells_were_made": "A learned potential (a NEP) cooled 6 melts of about 100 atoms (starting temperature 1200 K) at 0.7 K/ps, under 0.3 GPa, and another, PET-MAD, annealed them. VASP, in r²SCAN+rVV10 without spin, then relaxed each glass's atoms and volume at 0 K. The melts were cooled under a load, which was chosen to bring six trial glasses near their measured densities. So fast a quench leaves more disorder than a real glass has, and the composition may really crystallise or unmix.", "cell": "Number 4 of 6. One cell's values scatter about the glass's.", "atoms_in_the_cell": {"Ge": 36, "Sb": 18, "Se": 31, "Si": 15}, "structure": {"method": "A learned potential's quench, last relaxed in r²SCAN+rVV10 by our DFT code.", "cubic_cell_side_angstrom": 14.069, "positions_angstrom": {"Ge": [[11.2, 9.57, 12.93], [1.41, 5.04, 1.03], [10.87, 11.38, 11.23], [13.46, 10.7, 7.9], [5.13, 5.19, 1.11], [10.57, 7.29, 12.4], [7.51, 6.84, 9.15], [4.83, 7.19, 12.02], [10.84, 5.78, 0.29], [7.58, 2.8, 10.13], [3.69, 3.0, 10.93], [8.45, 11.71, 4.04], [9.02, 11.22, 9.52], [8.4, 6.62, 11.44], [9.44, 1.17, 10.49], [6.99, 7.81, 13.01], [6.72, 3.81, 6.5], [13.78, 1.91, 10.69], [3.26, 8.25, 13.6], [12.01, 4.34, 12.68], [0.41, 4.54, 12.94], [7.31, 10.24, 13.17], [7.28, 14.04, 7.26], [9.72, 13.76, 8.41], [6.86, 5.18, 4.46], [1.03, 8.29, 12.66], [8.52, 1.31, 3.33], [13.08, 2.79, 7.28], [6.58, 9.97, 7.25], [8.86, 5.12, 1.67], [12.39, 7.13, 1.7], [7.42, 7.59, 4.9], [5.45, 10.0, 9.43], [3.99, 10.55, 13.01], [7.19, 1.65, 5.43], [2.3, 12.01, 14.03]], "Sb": [[2.82, 10.86, 9.49], [10.46, 2.15, 7.0], [4.71, 0.49, 8.07], [4.93, 1.43, 3.89], [12.3, 12.68, 9.24], [0.27, 12.3, 12.26], [8.92, 8.9, 8.01], [12.03, 6.05, 10.58], [9.43, 10.66, 0.56], [5.12, 4.63, 12.6], [4.85, 7.39, 9.37], [2.43, 13.45, 10.63], [6.8, 11.71, 11.0], [5.54, 1.11, 10.72], [10.51, 13.01, 13.35], [7.95, 4.17, 12.36], [11.55, 1.78, 12.12], [13.4, 9.23, 0.38]], "Se": [[7.01, 8.4, 2.56], [13.04, 3.97, 3.81], [10.77, 1.48, 2.53], [3.44, 4.21, 8.86], [12.05, 6.56, 6.5], [5.31, 8.54, 5.91], [7.47, 13.41, 2.49], [11.85, 10.26, 6.2], [7.66, 2.81, 1.48], [13.46, 8.97, 9.55], [5.64, 11.06, 0.6], [3.58, 0.03, 0.04], [9.28, 4.94, 3.98], [13.7, 0.1, 4.32], [1.5, 5.68, 6.18], [10.19, 4.44, 8.33], [3.45, 7.28, 3.44], [13.79, 3.84, 9.28], [1.67, 10.96, 7.18], [6.64, 12.04, 5.9], [0.78, 1.08, 7.22], [11.05, 8.32, 3.31], [3.34, 2.98, 5.32], [12.12, 11.92, 2.27], [0.67, 6.32, 11.28], [8.36, 0.12, 12.46], [2.39, 2.96, 1.75], [1.8, 11.83, 2.31], [10.12, 13.19, 5.28], [13.84, 0.59, 0.56], [0.52, 8.95, 4.49]], "Si": [[13.46, 4.81, 5.9], [12.49, 8.35, 5.1], [14.06, 13.14, 2.32], [1.54, 2.62, 12.12], [4.59, 2.97, 7.24], [5.89, 3.64, 2.79], [14.01, 5.73, 2.75], [3.23, 6.58, 1.26], [7.05, 6.69, 1.1], [1.35, 6.85, 4.23], [11.56, 13.71, 3.62], [1.85, 1.49, 0.1], [0.36, 0.11, 9.24], [7.9, 4.51, 8.44], [0.82, 10.01, 11.0]]}}, "density": {"method": "The volume that VASP's r²SCAN+rVV10 gave after the learned potential's quench.", "known_error": "It was about 4% under the measured density in 32 chalcogenide glasses and films.", "g_per_cm3": 4.58}, "thermal_conductivity": {"method": "Calculated by the harmonic theory of Allen and Feldman, in r²SCAN+rVV10 without spin, by our plane-wave PAW DFT code. That relaxed the cell's atoms again at its volume, to 0.003 eV/Å, and found its force constants by perturbation theory, at 300 eV and Γ. They were interpolated to 4×4×4 wavevectors. The long-ranged forces of the Born charges are left out in this cell, where the filled and empty levels at that k-point, which may be a defect's, lie within 0.5 eV, and the levels there are smeared by 0.05 eV. A mode's diffusivity sums its couplings to the others by the heat flux, and we gave that sum's delta function a Gaussian's standard deviation of 0.48 meV, which is four spacings of the lower half of the modes. The modes have Bose–Einstein statistics, and the structure is frozen at every temperature. Anharmonicity, the long free paths of sound waves, any electrons' heat and a film's interfaces are left out.", "known_error": "It usually reads low, and it failed its check on changes. For about 35 chalcogenide glasses and films at room temperature, it gave a median of about 0.75 of the measured value, and 0.6 to 1.15 for eight in ten. Most bulk selenides read about 0.7, as did Ge₂Sb₂Te₅, the best-measured film, while one laboratory's films and two Te-rich glasses mostly read high. It followed the changes among bulk Ge–Ga–Se glasses, but among like tellurides it did worse than assuming none. Other temperatures are unchecked, and many such glasses soften or crystallise below 600 K.", "at_300_k_w_per_m_k": 0.184, "along_x_y_and_z_at_300_k_w_per_m_k": [0.172, 0.192, 0.188], "by_temperature_w_per_m_k": {"100 K": 0.163, "150 K": 0.175, "200 K": 0.18, "250 K": 0.182, "300 K": 0.184, "400 K": 0.185, "500 K": 0.186, "600 K": 0.186}}, "run_times": ["r²SCAN+rVV10 relaxation, perturbation theory and Allen–Feldman sums in our DFT code (100 atoms): 736 s on 16 vCPUs (AMD EPYC)."]}